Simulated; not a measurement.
{"formula": "BaSrCuGeSi2", "space_group": "Fmmm", "property": "optical response and colour of a metal", "method": {"name": "r²SCAN", "program": "dft", "known_error": "In our tests on 21 metals, its reflectance near 633 nm missed the measured one by 4 percentage points in the median, but by 19 to 28 in copper, TiN and AuAl₂, and in an earlier test by 38 in VN."}, "notes": ["The spectrum is that of independent particles, without local fields or spin–orbit coupling. The free electrons' damping isn't calculated, but taken as 0.1 eV. The transitions between bands are smeared by 0.1 eV, and their lifetimes, which would smooth peaks and dips, are left out.", "A reflectance is a flat surface's at normal incidence, and the colour is that of its mirror reflection in daylight. They and ε are means over polarisations. The film is free-standing and has that mean ε, and the sunlight is AM1.5G. The sphere is far smaller than the wavelength, and a value for a range is a mean over photon energy. The dip is the lowest clear local minimum from 390 to 750 nm, and its place is only rough."], "caution": "Some of these results are doubtful; see the notes after them.", "values": {"unscreened_plasma_energy_of_free_electrons_eV": null, "polarisation_of_plasmon_and_onset": "none, as they are those of the mean ε", "lowest_plasmon_eV": null, "interband_onset_eV": null, "reflectance_percent": {"450 nm": 40, "550 nm": 42, "633 nm": 40, "650 nm": 40}, "permittivity_at_633_nm": {"ε1": 9.4, "ε2": 13}, "dip_in_reflectance": {"wavelength_nm": 440, "reflectance_percent": 39}, "interband_ε2": {"0.5 eV": 10, "0.75 eV": 10, "1 eV": 19, "1.25 eV": 12, "1.5 eV": 13, "2 eV": 13, "3 eV": 12, "5 eV": 7.4}, "colour_CIELAB": {"L*": 71, "a*": -4, "b*": 1, "C*": 4}, "sunlight_absorbed_by_an_opaque_piece_percent": 58, "daylight_through_a_10_nm_film_percent": 30, "width_of_hyperbolic_range_eV": 0.0, "absorption_of_a_small_sphere_in_water_um2_per_um3": {"400 to 700 nm": 11, "700 to 1350 nm": 5.0}, "mean_interband_ε2_from_800_to_2500_nm": 13}, "structure": {"cell": {"a": 8.327, "b": 9.656, "c": 14.581}, "sites": [["Ba", "8f", 0.25, 0.25, 0.25], ["Sr", "8h", 0, 0.2425, 0], ["Cu", "8i", 0, 0, 0.3396], ["Ge", "8i", 0, 0, 0.165], ["Si", "16n", 0.243, 0, 0.419]], "relaxed_in": "r²SCAN", "starting_structure": "a calculated one from the Open Quantum Materials Database"}, "ground_state": {"method": "r²SCAN", "program": "dft", "energy_above_hull_meV_per_atom": 19, "magnetic_order": "none"}, "notes_on_the_results": {"notes": ["In this method it is a semimetal, whose few free carriers depend on how the Fermi level is smeared. Their plasma energy comes out about 1.3 eV (1.8 along a, 1.0 along b and 0.9 along c), which is too rough to count as a value, and the plasmon gets none either.", "Up to 8 eV, the mean ε₂ of the transitions between bands has local peaks of 19 at 1.0 eV, 15 at 2.4 eV and 15 at 3.2 eV. It is already over 1 at 0.3 eV, the lowest energy that is looked at, so no onset is given.", "At 633 nm, by axis, ε is 8.8 + 19i along a, 7.3 + 4.4i along b and 12 + 17i along c. Depending on the polarisation, it reflects 48% along a, 26% along b and 46% along c, a contrast of 22 points.", "The absorption of a small sphere of it in water has no strong, clear peak between 0.5 and 5 eV, but rises to 66 μm² per μm³ by 5 eV. The sphere's plasmon needs ε₁ near −3.5 and a small ε₂.", "From 3.27 eV to 5.91 eV, ε₁ is negative for one polarisation and positive for another, and that is the widest of several such stretches. But to count as hyperbolic it has to be larger in size than ε₂ in both, and no such range is 0.05 eV wide. Within that stretch it comes nearest at 4.88 eV, where ε is −3.5 + 8.0i along a, 3.6 + 8.1i along b and −2.3 + 6.3i along c."]}, "run_times": {"this_property": ["r²SCAN single point with independent-particle optics (12 atoms, 243 k-points, 164 bands, k·p interpolation between the k-points): 2.4 min on 4 vCPUs (AMD EPYC)."]}}